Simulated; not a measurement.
{"formula": "RbTlO", "space_group": "C2/m", "property": "orbital make-up of the electronic states", "method": {"name": "r²SCAN+rVV10, with Löwdin's projections of the states", "program": "our DFT code", "known_error": "In our tests on 61 crystals, our DFT code and VASP agreed within 0.05 eV on a centre and 1 point on a share nine times in ten, but another choice of orbitals often changes a share by 10 to 60% of itself, and typically moves a centre by 0.1 eV, or by 0.3 for an early metal's d and 0.7 for a metal's p."}, "notes": ["Our DFT code projects the states on free atoms' orbitals, made orthogonal by Löwdin's method, and our own script averages over energy, so counts and shares are approximate.", "A shell's centre is the mean energy of the middle 80% of its filled states, over all its element's atoms, and its marks are the means around their 10% and 90% points. Its count includes its share of the bonds, so a formally empty shell has one too.", "What a shell has below the lowest energy that is counted, as in the 2s bands of N, O and F, is left out, so its count can be short.", "Energies are from the valence-band top, and states are counted down to −12 eV, or −17 for Rb 4p and Tl 6s. A shell may have gaps between its marks, so its centre is a mean and needn't be a level. Weight in a distant band can pull a mark far out, and the centre too.", "The shares of the highest filled and the lowest empty state are means over any states that are degenerate with them. Those within 0.3 eV can differ, since a flatter band nearby can outweigh that state.", "The rest of the states lies in shells that aren't named, such as most elements' outer s, or in no orbital, as between the atoms. Most metals' empty p shells aren't projected on, so their neighbours' counts and shares take in part of that weight.", "These states are calculated without spin–orbit coupling, which would split Rb 4p and Tl 6p.", "The remaining notes are on the crystal's structure and ground state.", "The gap in r²SCAN+rVV10 is typically 20 to 30% too narrow, by our tests."], "structure": {"cell": {"a": 13.405, "b": 3.645, "c": 6.361, "beta": 106.72}, "sites": [["Rb", "4i", 0.1239, 0, 0.3442], ["Tl", "4i", 0.3579, 0, 0.1476], ["O", "4i", 0.2489, 0, 0.7896]], "relaxed_in": "r²SCAN+rVV10", "starting_structure": "a calculated one from the Materials Project"}, "values": {"filled_shells": {"Rb 4p": {"electrons_per_atom": 5.9, "centre_eV": -11.06, "lower_mark_eV": -11.4, "upper_mark_eV": -10.5}, "Tl 6s": {"electrons_per_atom": 1.5, "centre_eV": -4.45, "lower_mark_eV": -5.4, "upper_mark_eV": -0.5}, "Tl 6p": {"electrons_per_atom": 1.1, "centre_eV": -1.88, "lower_mark_eV": -6.8, "upper_mark_eV": -0.3}, "O 2p": {"electrons_per_atom": 5.0, "centre_eV": -1.87, "lower_mark_eV": -4.8, "upper_mark_eV": -0.6}}, "shares_within_0.3_eV_of_the_valence_band_top_percent": {"O 2p": 55, "Tl 6s": 21, "Tl 6p": 21, "the rest": 3}, "shares_within_0.3_eV_of_the_conduction_band_bottom_percent": {"Tl 6p": 57, "O 2p": 6, "Tl 6s": 2, "the rest": 34}, "shares_of_the_highest_filled_state_percent": {"O 2p": 54, "Tl 6s": 25, "Tl 6p": 18, "the rest": 2}, "shares_of_the_lowest_empty_state_percent": {"Tl 6p": 57, "O 2p": 5, "Tl 6s": 1, "the rest": 37}}, "ground_state": {"method": "r²SCAN+rVV10", "program": "our DFT code", "energy_above_hull_meV_per_atom": 0, "magnetic_order": "none"}, "notes_on_the_results": {"notes": ["The highest energy at which Rb 4p holds most of the states is −10.70 eV, with no empty range between that and the next filled states."]}, "run_times": {"this_property": ["Our DFT code, r²SCAN+rVV10 single point with density of states (6 atoms, 196 k-points, 2,304-point k-mesh for the density of states): 15 s on 16 vCPUs (AMD EPYC)."]}}